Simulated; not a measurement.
{"formula": "GeO2", "space_group": "P4_2/mnm", "property": "a dopant's or impurity's charge states, levels and formation energy", "of": {"defect": "Ta on Ge's site"}, "series": ["Guests on Ge's site in GeO2 (P4_2/mnm)", "Ta on Ge's site in different crystals"], "results": {"r²SCAN": {"method": {"name": "r²SCAN supercell at one k-point, searched from several starting structures in PBEsol, corrected for its size, and set against HSE06's band edges, with the energies of the states that are stable or nearly so from a larger supercell of 234 atoms", "program": "VASP 6.6.1 for the supercells and the alignment of the band edges, and our DFT code for the host's permittivities, gap in HSE06 and competing phases, with our own scripts for the search, the relaxations and the size correction", "known_error": "As it's run here, against 33 measured levels of 4d and 5d metals on a site (21 in Si or Ge), this method was 0.18 eV off on average, or 14% of the gap (35% at worst), and mostly too high, where guessing mid-gap is 26% off. Any that it didn't find in the gap (5) count as at its edge. That passed our mark. As it's run here, 16 levels of single donors were 0.12 eV from measured ones on average, or 39% of their mean depth. It gave no value for 4 more, which may be the harder ones. The tests of the method as it's run here weren't blind: the calculation, and our rules for which values count, were refined after results on those cases had been seen, though nothing was fitted to them. With earlier builds and no larger supercell, a blind test missed our pass mark on 20 donors, whose depths were 0.15 eV from measured ones on average (75% of the mean depth). Formation energies were checked only for 8 interstitial 3d metals in Si, and were 0.43 eV (16%) from measured ones on average, and mostly too low.", "formation_energies": "They are VASP's, all lowered by 0.18 eV, which is our DFT code's difference from it on single points at a charge of +1, each with its own elements. That is because VASP's PAW files here are lighter."}, "values": {"host_band_gap_in_HSE06_eV": 3.76, "stable_charges": [1, 0], "further_charges_may_be_stable": true, "transition_levels": [{"charges": "+1/0", "rests_on": "the carrier's orbital in the distorted cell without it, which avoids self-interaction", "above_valence_band_eV": 3.23, "below_conduction_band_eV": 0.53, "kind": "electron localised at the defect"}], "formation_energy_with_fermi_level_at_valence_band_top_eV": {"+1": -1.87, "0": 1.36}, "formation_energy_with_fermi_level_in_mid_gap_eV": 0.01, "growth_for_these_energies": {"favours_the_defect": "most", "chemical_potentials_from_elements_at_0_K_eV": {"Ta": -4.0, "Ge": 0.0}, "in_equilibrium_with": ["elemental Ge", "solid Ta₂O₅ (structure by analogy)"]}, "unpaired_electrons": {"+1": 0, "0": 1}, "capture_of_a_carrier": {"charge_before": 0, "captures": "hole", "zero_phonon_line_eV": 3.23, "relaxation_energy_eV": 0.71, "mean_phonon_energy_meV": 91, "huang_rhys_factor": 7.8, "classical_barrier_to_nonradiative_capture_eV": 2.23, "emission_peak_if_radiative_eV": 2.52, "emission_width_at_300_K_eV": 0.62}}, "bader_charges": {"method": "Bader's partition of r²SCAN's density in our DFT code, on VASP's structures and spins, in units of e. They are usually much smaller than formal charges.", "by_the_cell's_charge": {"+1": {"guest": 3.1, "atom_that_it_replaces": 2.61, "nearest_neighbours": [{"element": "O", "count": 6, "mean_charge": -1.29, "in_the_perfect_crystal": -1.3}]}}}, "second_code": {"method": "Our DFT code repeated the stable states in r²SCAN as single points on VASP's structures and spins, with its own PAW files and its own energies of the elements. It then searched each for a lower electronic state, with the spin free and the atoms held. The structures, the band edges, any change in a larger supercell and any hydrogen-like estimate are taken from the first calculation, so those aren't checked. For a localised carrier only the closed shell at its structure was repeated, since its energy is taken from that.", "levels_above_valence_band": {"(+1/0)": {"VASP_eV": 3.23, "dft_eV": 3.24, "difference_as_percent_of_the_gap": 0.3}}, "formation_energy_from_the_elements_in_mid_gap": {"VASP_eV": -3.81, "dft_eV": -3.99, "difference_as_percent": -4.7}, "search_by_charge": {"+1": "It found no state more than 0.05 eV lower."}}}, "HSE06": {"method": {"name": "HSE06 supercell at one k-point, with the atoms relaxed from where r²SCAN left them after a search in PBEsol, and corrected for its size, with r²SCAN's changes of energy in a larger supercell of 234 atoms", "program": "Our DFT code, after the semilocal runs in VASP 6.6.1, with our own scripts for the search, the relaxations and the size correction", "known_error": "As it's run here, against 33 measured levels of 4d and 5d metals on a site (21 in Si or Ge), this method was 0.12 eV off on average, or 10% of the gap (32% at worst), and mostly too high, where guessing mid-gap is 26% off. Any that it didn't find in the gap (6) count as at its edge. That passed our mark. As it's run here, 19 levels of single donors were 0.10 eV from measured ones on average, or 32% of their mean depth. It gave no value for 1 more, which may be the harder ones. The tests of the method as it's run here weren't blind: the calculation, and our rules for which values count, were refined after results on those cases had been seen, though nothing was fitted to them. With an earlier build of VASP, no larger supercell and the atoms held, a blind test missed our pass mark on 20 donors, whose depths were 0.13 eV from measured ones on average (59% of the mean depth)."}, "values": {"host_band_gap_eV": 3.78, "stable_charges": [1, 0], "further_charges_may_be_stable": true, "transition_levels": [{"charges": "+1/0", "above_valence_band_eV": null, "below_conduction_band_eV": null}]}}, "DD-RSH-CAM": {"method": {"name": "DD-RSH-CAM supercell at one k-point, with the atoms relaxed from where r²SCAN left them after a search in PBEsol, and corrected for its size, with r²SCAN's changes of energy in a larger supercell of 234 atoms", "program": "Our DFT code, after the semilocal runs in VASP 6.6.1, with our own scripts for the search, the relaxations and the size correction", "known_error": "As it's run here, against 31 measured levels of 4d and 5d metals on a site (21 in Si or Ge), this method was 0.17 eV off on average, or 13% of the gap (32% at worst), and mostly too high, where guessing mid-gap is 25% off. Any that it didn't find in the gap (6) count as at its edge. That passed our mark. It gave no value for 2 more. As it's run here, 20 levels of single donors were 0.15 eV from measured ones on average, or 50% of their mean depth, and mostly too deep. The tests of the method as it's run here weren't blind: the calculation, and our rules for which values count, were refined after results on those cases had been seen, though nothing was fitted to them. With an earlier build of VASP, no larger supercell and the atoms held, a blind test missed our pass mark on 17 donors, whose depths were 0.19 eV from measured ones on average (79% of the mean depth)."}, "values": {"host_band_gap_eV": 5.19, "stable_charges": [1, 0], "further_charges_may_be_stable": true, "transition_levels": [{"charges": "+1/0", "above_valence_band_eV": 4.55, "below_conduction_band_eV": 0.65}], "capture_of_a_carrier": {"charge_before": 0, "captures": "hole", "zero_phonon_line_eV": 4.55, "relaxation_energy_eV": 0.88, "mean_phonon_energy_meV": 91, "huang_rhys_factor": 9.7, "classical_barrier_to_nonradiative_capture_eV": 3.84, "emission_peak_if_radiative_eV": 3.67, "emission_width_at_300_K_eV": 0.68}}}}, "agreement": "The functionals r²SCAN, HSE06 and DD-RSH-CAM agree that this defect can turn positive (a donor level), and that it is stable at a charge of +1 and 0. A level counts here however deep it is, and needn't dope the crystal. Further charges may be stable in each. The one level that can be compared is (+1/0): r²SCAN and DD-RSH-CAM put it 86% and 88% of the way up their gaps, and differ by 2% of the gap. Levels that aren't settled in HSE06 are left out of this comparison, and may differ more. These results aren't independent: the hybrids start from r²SCAN's structures and spins, or from each other's, and try no other charge, and r²SCAN takes HSE06's band edges.", "formation_energy_from_the_elements_in_mid_gap": {"about": "The guest comes from its element at 0 K, and any atom that it replaces returns to its own, so no compound limits their chemical potentials. The Fermi level is in the middle of HSE06's gap, and each method has its own lowest charge there. The elements have r²SCAN's structures and magnetic orders in each method, but for weak moments and moves worth under 0.05 eV, and any change that r²SCAN found in a larger supercell is added in each. Unless it's noted otherwise, the r²SCAN and rev-vdW-DF2 values are VASP's, shifted by our DFT code's difference from it on single points in r²SCAN. The HSE06 value comes from the same code and supercells as its levels, with no dispersion forces. The rev-vdW-DF2 value comes from single points in VASP on r²SCAN's structures and spins, at each charge within 0.5 eV of the lowest in r²SCAN. HSE06's and rev-vdW-DF2's formation energies haven't been checked against measurements. HSE06's value rests on elemental Ta, and a hybrid is poorly suited to a metal with partly filled d bands.", "r²SCAN": {"program": "VASP, shifted towards our DFT code", "charge": 1, "energy_eV": -3.99}, "HSE06": {"program": "our DFT code", "charge": 1, "energy_eV": -3.9, "by_charge_with_fermi_level_at_valence_band_top_eV": {"+1": -5.79}}, "rev-vdW-DF2": {"program": "VASP, shifted towards our DFT code", "charge": 1, "energy_eV": -3.71}, "agreement": {"on_the_sign": "they agree", "spread_eV": 0.28, "spread_as_percent_of_the_mean_size": 7}}, "explaining_quantities": {"about": "These are for the first supercell, and the charges that came out stable, except those whose energy is only an estimate. Each functional relaxes from the last one's structure, and stops once it's predicted to gain under 8 meV more (16 in r²SCAN, after its first step), so distances may be a few hundredths of an Å off its own minimum, or still the last one's. One k-point can split bonds that should be equal, by as much as 6% for a soft centre in a narrow gap, and so a splitting of that size doesn't show a real distortion. A guest's move off its site may be false too. Orbitals are Kohn–Sham ones at the supercell's one k-point, which misses the band edges, and count from that functional's own valence-band top with no correction for the cell's charge, so they aren't transition levels. The nearest atoms needn't all be bonded.", "host_band_edges_on_r²SCAN's_structure_with_the_mean_potentials_aligned": {"r²SCAN": {"valence_band_top_eV": 0.0, "conduction_band_bottom_eV": 2.48}, "HSE06": {"valence_band_top_eV": -0.94, "conduction_band_bottom_eV": 2.82}}, "host_static_permittivity_in_r²SCAN_principal_values": [10.5, 14.3, 14.3], "r²SCAN": {"moments_and_shares": "within VASP's atomic spheres", "nearest_atoms_of_the_replaced_atom_Å": {"O": [1.88, 1.88, 1.88, 1.88, 1.9, 1.9]}, "by_charge": {"+1": {"nearest_atoms_Å": {"O": [1.96, 1.96, 1.96, 1.96, 1.97, 1.97]}, "guest_off_its_site_Å": 0.0, "largest_move_of_a_host_atom_Å": 0.08, "the_cell's_moment_μB": 0, "highest_filled_orbital": {"eV": -0.24, "percent_on_the_guest": 0}, "lowest_empty_orbital": {"eV": 2.89, "percent_on_the_guest": 75}}, "0": {"nearest_atoms_Å": {"O": [1.98, 1.98, 2.0, 2.0, 2.0, 2.0]}, "guest_off_its_site_Å": 0.0, "largest_move_of_a_host_atom_Å": 0.13, "percent_of_the_trapped_carrier_on_the_guest": 79}}}, "HSE06": {"moments_and_shares": "Hirshfeld's and Voronoi's, in our DFT code", "nearest_atoms_of_the_replaced_atom_Å": {"O": [1.88, 1.88, 1.88, 1.88, 1.91, 1.91]}, "by_charge": {"+1": {"nearest_atoms_Å": {"O": [1.95, 1.95, 1.95, 1.95, 1.97, 1.97]}, "guest_off_its_site_Å": 0.0, "largest_move_of_a_host_atom_Å": 0.08, "the_cell's_moment_μB": 0, "highest_filled_orbital": {"eV": -0.25, "percent_on_the_guest": 0}, "lowest_empty_orbital": {"eV": 4.32, "percent_on_the_guest": 55}}}}, "DD-RSH-CAM": {"moments_and_shares": "Hirshfeld's and Voronoi's, in our DFT code", "nearest_atoms_of_the_replaced_atom_Å": {"O": [1.87, 1.87, 1.87, 1.87, 1.92, 1.92]}, "by_charge": {"+1": {"nearest_atoms_Å": {"O": [1.95, 1.95, 1.95, 1.95, 1.97, 1.97]}, "guest_off_its_site_Å": 0.0, "largest_move_of_a_host_atom_Å": 0.08, "the_cell's_moment_μB": 0, "highest_filled_orbital": {"eV": -0.25, "percent_on_the_guest": 0}, "lowest_empty_orbital": {"eV": 5.83, "percent_on_the_guest": 55}}, "0": {"nearest_atoms_Å": {"O": [1.99, 1.99, 2.01, 2.01, 2.01, 2.01]}, "guest_off_its_site_Å": 0.0, "largest_move_of_a_host_atom_Å": 0.15, "the_cell's_moment_μB": 1, "moment_on_the_guest_μB": 0.74, "highest_filled_orbital": {"eV": 3.63, "percent_on_the_guest": 63}, "lowest_empty_orbital": {"eV": 6.46, "percent_on_the_guest": 0}}}}}, "structure": {"host": {"relaxed_in": "r²SCAN", "relaxed_by": "our DFT code", "cell": {"a": 4.412, "c": 2.87}, "sites": [["Ge", "2a", 0, 0, 0], ["O", "4f", 0.3061, 0.3061, 0]], "starting_structure": "a measured one from the Crystallography Open Database"}, "defect_in_r²SCAN": {"supercell_vectors_Å": [[0.0, 8.823, -5.74], [8.823, 0.0, -5.74], [-8.823, 0.0, -5.74]], "the_16_nearest_atoms_from_the_guest_by_charge_Å": {"+1": [["O", 0.88, -0.88, 1.51], ["O", 0.88, -0.88, -1.51], ["O", -0.89, 0.89, -1.51], ["O", -0.89, 0.89, 1.51], ["O", 1.39, 1.39, 0.0], ["O", -1.4, -1.39, 0.0], ["Ge", 0.0, 0.0, -2.94], ["Ge", 0.0, 0.0, 2.94], ["O", 3.04, -1.34, 0.0], ["O", 1.34, -3.05, 0.0], ["O", -3.05, 1.34, 0.0], ["O", -1.34, 3.05, 0.0], ["O", 1.34, 1.35, 2.87], ["O", -1.35, -1.34, 2.87], ["O", 1.34, 1.35, -2.87], ["O", -1.35, -1.34, -2.87]], "0": [["O", 1.4, 1.4, 0.0], ["O", -1.4, -1.4, 0.0], ["O", 0.89, -0.89, 1.56], ["O", -0.89, 0.89, 1.56], ["O", 0.89, -0.89, -1.56], ["O", -0.89, 0.89, -1.56], ["Ge", 0.0, 0.0, 2.93], ["Ge", 0.0, 0.0, -2.93], ["O", 1.34, -3.04, 0.0], ["O", -3.04, 1.34, 0.0], ["O", 3.04, -1.34, 0.0], ["O", -1.34, 3.04, 0.0], ["Ge", 2.21, -2.21, 1.45], ["Ge", -2.21, 2.21, 1.45], ["Ge", -2.21, 2.21, -1.45], ["Ge", 2.21, -2.21, -1.45]]}}}, "notes": {"on all the methods": ["Charges from +1 to −1 were calculated, in a supercell of 96 atoms whose images lie 10.5 Å apart. There, at one mean-value k-point, away from Γ, VASP relaxed 20 defect structures with PBEsol, and then, with r²SCAN, the best at each charge that the defect held. A relaxation stops, often at its first step in the second functional, once it is predicted to gain under 4 meV more in the first or 8 meV in the second (16 after its first step), and that gain is counted. One that runs out of steps may have up to 50 meV left. The size correction (after Kumagai and Oba) uses a static permittivity of 10.5 to 14.3 by axis. Of the structures in PBEsol, 8 began from random distortions, at charges of +1 and 0. Where PBEsol left other forms near the best there, the lowest few were relaxed in r²SCAN too. That stage found no clearly lower state that is counted.", "Only the nearest neighbours are listed, so longer bonds may be left out.", "Every value leaves out spin–orbit coupling, which in r²SCAN hardly changes the host's gap. It is strong in the 5d shell of Ta, so any level or spin that involves that shell is less sure.", "The host was relaxed with its symmetry kept. On a coarser k-mesh that both codes took, VASP's gap with the supercell's PAW files differs from our DFT code's in HSE06 by −0.042 eV (−1.1%), and in DD-RSH-CAM by −0.134 eV (−2.6%). The conduction-band bottom is set by our DFT code's gap, so depths below it from VASP's cells would change by as much against VASP's own.", "DD-RSH-CAM's share of exact exchange comes from the electronic permittivity in r²SCAN, and wasn't made self-consistent. Fitted to the screening in the random-phase approximation on r²SCAN's bands, its inverse range is 1.53 Å⁻¹.", "The search can still miss a lower structure. In 91 settled defects of a random sample, twelve further random starting structures at each charge that they held lowered the least energy at some Fermi level by over 0.1 eV in 11, in r²SCAN's first supercell. The median of those falls was 0.4 eV (17% of the gap), and the largest 1.9 eV. Counting unstable charges too, 27 of 424 states fell by over 0.1 eV. This record's values include no such further random structures.", "To scale any error here, 0.1 eV is 2.7% of this crystal's gap in HSE06. The tests and other runs of ours that the methods' notes cite mostly used earlier builds of the programs."], "on r²SCAN": ["Aligned by the mean electrostatic potential, HSE06's valence-band top lies 0.94 eV below r²SCAN's, and its conduction-band bottom 0.34 eV above r²SCAN's, whose gap is 2.48 eV with the supercell's settings. Unless it is said below, a deep level stays put while those edges move, so its depth changes by that edge's shift.", "With r²SCAN, VASP also relaxed the states that are stable or nearly so in a larger supercell, of 234 atoms whose images lie 13.5 Å apart, and corrected them likewise. That changed their energies by −0.06 eV at +1 and −0.09 eV at 0 with the electron trapped. The results include those changes, while the structures and the relaxation that follows a capture are the first cell's. Any other charge takes the change of the nearest one that was repeated without a trapped carrier. Counting from the valence-band top, the first cell alone gave (+1/0) at 3.26 eV.", "At the level (+1/0) the electron is localised on a single Ta (one with 6 O neighbours). Its energy is taken from the orbital that it fills, in the distorted cell with that orbital empty, since r²SCAN would spread it out, and moves with the conduction-band bottom from r²SCAN to HSE06. It isn't known whether the defect can turn negative, since no starting structure put a second electron into the first one's distortion.", "At a charge of +1, it has 6 O at 1.96 Å, where Ge had 6 O at 1.88 to 1.91 Å. At a charge of 0 the defect has the localised electron. 79% of its orbital is on one Ta. The Ta's 6 bonds to O, of 1.96 Å, lengthen by between 0.01 and 0.04 Å.", "At a charge of 0 the defect can capture a hole from the valence-band top, which frees 3.23 eV. The atoms then move, by 0.9 amu^½ Å in mass-weighted distance, and give 0.71 eV to phonons, so the emission peaks at 2.52 eV. Of that relaxation, 0.35 eV is the correction for the cell's size, mostly for the ions' polarisation beyond it. The motion and its forces are only those within the cell. By the forces that set off that motion, the phonons' mean energy is 91 meV, and so the Huang–Rhys factor is 7.8. That makes the band 0.60 eV wide at half its height in the cold, and 0.62 eV at 300 K. The two states' parabolas cross 2.2 eV up, which is the classical barrier to capture without light. Any error in HSE06's gap passes into these energies. Stiff modes rule the phonons' mean energy, so the Huang–Rhys factor is a lower bound. This isn't the light of a transition within Ta's own d or f shells, which wasn't calculated. In our tests of an earlier version of this method in GaN, emission peaks were 0.15 to 0.9 eV too low, or 4 to 26% of its gap.", "Where Ta has a partly filled d or f shell, its levels are less sure, since r²SCAN misplaces such a shell. At a charge of −1 the extra electrons spread widely from each of the search's usual starting structures that settled in PBEsol, whose conduction band lies too low. So four distorted starting structures were relaxed again at a k-point where that band lies 0.81 eV higher. None gave a settled structure with those electrons localised in the gap. A DX centre isn't ruled out.", "O₂ is taken as no richer than at 1000 K and 1 bar, and all else is at 0 K. With the Fermi level less than 1.87 eV above the valence-band top its energy is below zero, so it would form until it had pushed the Fermi level back.", "HSE06 often makes so wide a gap too narrow, by a few tenths of an eV or, in the widest, by over 2 eV, so levels may lie further from one edge or both than is given, and one just inside the true gap may be missed. The edges' error also passes into the formation energies of charged states, and of those with a shallow or localised carrier.", "The chemical potentials rest on energies at 0 K in r²SCAN, by our DFT code, of the elements, the host and any competing phases, each relaxed within its symmetry and searched for lower magnetic states in small cells. Those phases were picked from lists of known and predicted crystals by earlier calculations and learned potentials' estimates, so one may have been missed. Unmeasured cells that seem to be only the host with a little of the guest weren't counted."], "on HSE06": ["Our DFT code then relaxed the perfect cell and four of the defect's structures in HSE06, on the same lattice. The perfect cell's atoms moved by up to 0.01 Å, which gained 0.04 eV, and the defect's structures were given the same moves beforehand. The valence-band top and the gap of 3.78 eV are HSE06's by our DFT code for the crystal's own cell, whose atoms were relaxed likewise, but on a k-mesh and with its symmetry kept. That widened the gap by 0.02 eV.", "At each structure's end our DFT code searched for a lower electronic state, with the net spin free. The atoms were held in that search, so it can miss a state that is lower only once they have moved. At a charge of −1 it found a state 0.55 eV lower, with a net moment of 2.0 μB, which isn't counted, since a carrier is in a band or a wide orbital there, which gains too much by exchange with itself in so small a cell.", "With r²SCAN, VASP also relaxed the states that are stable or nearly so in a larger supercell, of 234 atoms whose images lie 13.5 Å apart, and corrected them likewise. That changed their energies by −0.06 eV at +1 and −0.09 eV at 0. HSE06 wasn't run in that cell, and its energies at those charges are given the same changes. Any other charge takes the change of the nearest one that was repeated without a trapped carrier. Where its own electron is spread and not trapped, that state takes the change of the one without it.", "As the Fermi level rises through the gap, the defect's charge goes from +1 to 0. (+1/0) isn't settled: at a charge of 0, the study in r²SCAN, with self-interaction taken out, traps its electron, and the hybrid binds it less than that study does, and by under 0.6 eV if at all, starting from a structure from that study. It isn't known whether the defect can turn negative.", "Counting from the valence-band top, the study from r²SCAN's energies, in HSE06's gap of 3.76 eV on r²SCAN's structure, has (+1/0) at 3.23 eV. That study's energy at a charge of 0 isn't plain r²SCAN's, whose self-interaction tends to spread a carrier. The trapped electron's energy is taken from its orbital, as calculated in the same structure without that carrier.", "At a charge of +1, it has 6 O at 1.96 Å, where Ge had 6 O at 1.87 to 1.92 Å.", "The defect's own relaxation in HSE06 gained 0.01 eV at +1 and 0.04 eV at −1. With self-interaction taken out, the study in r²SCAN traps an electron 0.53 eV from the conduction-band bottom, at a charge of 0. Methods can differ by half an eV or more on such a carrier, even on one structure.", "Where Ta has a partly filled d or f shell, its levels are less sure, since its starting structures and spins come from semilocal functionals, and a hybrid too can misplace such a shell. At a charge of −1 the extra electrons spread widely from each of the search's usual starting structures that settled in PBEsol, whose conduction band lies too low. So four distorted starting structures were relaxed again at a k-point where that band lies 0.81 eV higher. None gave a settled structure with those electrons localised in the gap. A DX centre isn't ruled out.", "These further numbers aren't settled. A state at a charge of 0 isn't counted, since a carrier is bound less than in r²SCAN with its self-interaction taken out. If it is counted, then by HSE06's own states, at +1, 0 and −1, (+1/0) lies 0.13 eV below the conduction-band bottom.", "No starting structure put a second electron into the first one's distortion, so a state with two may lie lower than any here, which would deepen its level or add one.", "HSE06 often makes so wide a gap too narrow, by a few tenths of an eV or, in the widest, by over 2 eV, so levels may lie further from one edge or both than is given, and one just inside the true gap may be missed."], "on DD-RSH-CAM": ["Our DFT code then relaxed the perfect cell and four of the defect's structures in DD-RSH-CAM, on the same lattice. The perfect cell's atoms moved by up to 0.01 Å, which gained 0.12 eV, and the defect's structures were given the same moves beforehand. The valence-band top and the gap of 5.19 eV are DD-RSH-CAM's by our DFT code for the crystal's own cell, whose atoms were relaxed likewise, but on a k-mesh and with its symmetry kept. That widened the gap by 0.04 eV. DD-RSH-CAM's share of exact exchange falls from 100% at short range to 25% at long range, which is the inverse of the crystal's electronic permittivity, and is half way between at 0.3 Å.", "At each structure's end our DFT code searched for a lower electronic state, with the net spin free. The atoms were held in that search, so it can miss a state that is lower only once they have moved. At a charge of −1 it found a state 0.63 eV lower, with a net moment of 0.0 μB, which isn't counted, since a carrier is in a band or a wide orbital there, which gains too much by exchange with itself in so small a cell.", "With r²SCAN, VASP also relaxed the states that are stable or nearly so in a larger supercell, of 234 atoms whose images lie 13.5 Å apart, and corrected them likewise. That changed their energies by −0.06 eV at +1 and −0.09 eV at 0. DD-RSH-CAM wasn't run in that cell, and its energies at those charges are given the same changes. Any other charge takes the change of the nearest one that was repeated without a trapped carrier. Where its own electron is spread and not trapped, that state takes the change of the one without it.", "As the Fermi level rises through the gap, the defect's charge goes from +1 to 0. (+1/0) lies 4.55 eV above the valence-band top and 0.65 eV below the conduction-band bottom. No negative state was found to be stable in the gap (but no starting structure put a second electron into the first one's distortion).", "Counting from the valence-band top, the study from r²SCAN's energies, in HSE06's gap of 3.8 eV, has (+1/0) at 3.23 eV. That puts (+1/0) 0.53 eV below HSE06's conduction-band bottom. That study's energy at a charge of 0 isn't plain r²SCAN's, whose self-interaction tends to spread a carrier. The trapped electron's energy is taken from its orbital, as calculated in the same structure without that carrier.", "At a charge of +1, it has 6 O at 1.96 Å, where Ge had 6 O at 1.87 to 1.92 Å. At a charge of 0, with one unpaired electron and 75% of the atoms' spin on one Ta, it has 6 O at 2.00 Å, where Ge had 6 O at 1.87 to 1.92 Å.", "The defect's own relaxation in DD-RSH-CAM gained 0.01 eV at +1, 0.02 eV at 0 and 0.12 eV at −1. With self-interaction taken out, the study in r²SCAN traps an electron 0.53 eV from the conduction-band bottom, at a charge of 0. Methods can differ by half an eV or more on such a carrier, even on one structure.", "At a charge of 0 the defect can capture a hole from the valence-band top, which frees 4.55 eV. The atoms then move, by 1.1 amu^½ Å in mass-weighted distance, and give 0.88 eV to phonons, so the emission peaks at 3.67 eV. Of that relaxation, 0.37 eV is the correction for the cell's size, mostly for the ions' polarisation beyond it. The motion and its forces are only those within the cell. By the forces that set off that motion, the phonons' mean energy is 91 meV, and so the Huang–Rhys factor is 9.7. That makes the band 0.66 eV wide at half its height in the cold, and 0.68 eV at 300 K. The two states' parabolas cross 3.8 eV up, which is the classical barrier to capture without light. Any error in DD-RSH-CAM's gap passes into these energies. Stiff modes rule the phonons' mean energy, so the Huang–Rhys factor is a lower bound. This isn't the light of a transition within Ta's own d or f shells, which wasn't calculated. This hybrid's light, as it's calculated here, wasn't checked against measurement.", "Where Ta has a partly filled d or f shell, its levels are less sure, since its starting structures and spins come from semilocal functionals, and a hybrid too can misplace such a shell. At a charge of −1 the extra electrons spread widely from each of the search's usual starting structures that settled in PBEsol, whose conduction band lies too low. So four distorted starting structures were relaxed again at a k-point where that band lies 0.81 eV higher. None gave a settled structure with those electrons localised in the gap. A DX centre isn't ruled out.", "In our tests on oxides of Zn, Cd or main-group metals, DD-RSH-CAM's gap was usually wider than the measured one, in nine of them by 0.7 eV on average. So this gap may be too wide, and levels may lie nearer one edge or both than is given."]}, "run_times": ["HSE06 single point, with a search for lower states, in our DFT code (96 atoms): 311 s on 8 vCPUs (AMD EPYC).", "HSE06 relaxation, with a search for lower states, in our DFT code, 5 runs (96 atoms): 208 to 2,917 s each on 8 vCPUs (AMD EPYC, Intel Xeon).", "HSE06 band edges of the host in our DFT code (6 atoms): 5 s on 16 vCPUs (AMD EPYC).", "HSE06 relaxation of the host's own cell in our DFT code (6 atoms): 18 s on 8 vCPUs (AMD EPYC).", "HSE06 band edges of the host in our DFT code (6 atoms): 11 s on 8 vCPUs (AMD EPYC).", "DD-RSH-CAM single point, with a search for lower states, in our DFT code, 2 runs (96 atoms): 430 to 645 s each on 8 vCPUs (AMD EPYC, Intel Xeon).", "DD-RSH-CAM relaxation, with a search for lower states, in our DFT code, 5 runs (96 atoms): 293 to 4,994 s each on 8 vCPUs (AMD EPYC, Intel Xeon).", "DD-RSH-CAM band edges of the host in our DFT code (6 atoms): 8 s on 16 vCPUs (AMD EPYC).", "DD-RSH-CAM relaxation of the host's own cell in our DFT code (6 atoms): 23 s on 8 vCPUs (AMD EPYC).", "DD-RSH-CAM band edges of the host in our DFT code (6 atoms): 26 s on 8 vCPUs (AMD EPYC).", "HSE06 single point of a reference in our DFT code, 2 runs (1 to 2 atoms): 20 to 27 s each on 8 vCPUs (AMD EPYC).", "r²SCAN single point, with a search for lower states, in our DFT code, 3 runs (96 atoms): 49 to 157 s each on 8 vCPUs (AMD EPYC, Intel Xeon).", "r²SCAN single point of a reference in our DFT code, 2 runs (1 to 2 atoms): 4 s each on 8 vCPUs (AMD EPYC)."]}